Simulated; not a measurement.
{"formula": "NiZn", "space_group": "P4/mmm", "property": "electron–phonon coupling and superconductivity", "method": {"name": "Harmonic phonons and their coupling to the electrons by linear response in r²SCAN, without spin–orbit coupling, and then the isotropic Eliashberg equations, with an assumed μ* of 0.13, the conventional value (arXiv:cond-mat/9604124), which we take at the phonons' root mean square energy", "program": "dft", "known_error": "In our tests on 39 superconductors it gave 0.3 to 5.5 times the measured transition temperature, and typically 1.3 times, on 20 its λ was typically 1.5 times the value inferred from experiment, and a few metals that hardly superconduct, or don't, got transitions of up to 12 K."}, "notes": ["The mesh of phonons stands for a supercell 13 Å wide. The electrons' smearing of 0.4 eV, with which the phonons were calculated, can hide a weak charge-density wave. For the sums over the Fermi surface, the phonons and their coupling were interpolated onto a much denser mesh.", "A transition temperature of zero means that none was found down to 0.1 K."], "caution": "Some of these results are doubtful; see the notes after them.", "structure": {"cell": {"a": 2.692, "c": 3.192}, "sites": [["Ni", "1a", 0, 0, 0], ["Zn", "1d", 0.5, 0.5, 0.5]], "relaxed_in": "r²SCAN", "starting_structure": "a measured one from the Crystallography Open Database"}, "values": {"electron_phonon_coupling_lambda": 0.13, "lambda_by_the_element_that_moves": {"Ni": 0.06, "Zn": 0.06}, "three_lowest_branches_share_of_lambda_percent": 72, "most_strongly_coupled_share_of_the_zone_that_gives_half_of_lambda_percent": 34, "superconducting_temperature_K": 0.0, "superconducting_temperature_at_other_mu_star_K": {"0.10": 0, "0.16": 0}, "superconducting_temperature_anisotropic_K": 0.0, "sommerfeld_coefficient_with_phonon_enhancement_mJ_per_K2_per_mol_of_formula_units": 1.4, "states_of_both_spins_at_fermi_level_per_eV_per_atom": 0.27, "plasma_energy_eV": 6.5, "root_mean_square_fermi_speed_1e6_m_per_s": 0.83, "coupling_weighted_logarithmic_mean_phonon_energy_meV": 17, "coupling_weighted_root_mean_square_phonon_energy_meV": 20, "lambda_times_mean_square_phonon_energy_meV2": 48, "phonon_energy_below_which_half_of_lambda_lies_meV": 18, "highest_phonon_energy_meV": 34}, "ground_state": {"method": "r²SCAN", "program": "dft", "energy_above_hull_meV_per_atom": 0, "magnetic_order": "none"}, "notes_on_the_results": {"notes": ["With an eighth of the points on the mesh for the Fermi surface, λ comes out 1% lower. The full mesh's density of states is within 3% of the converged one. The phonons' own mesh wasn't refined.", "The remaining notes are on the crystal's structure and ground state.", "Its volume ends 5% smaller than in the measured structure from which it began, which is beyond the usual error."]}, "run_times": {"this_property": ["r²SCAN single point (2 atoms, 360 k-points): 5 s on 4 vCPUs (AMD EPYC).", "r²SCAN relaxation, 2 runs (2 atoms): 11 s (3,718 k-points, 4 steps) and 14 s (9,072 k-points, 2 steps) on 4 vCPUs (AMD EPYC).", "r²SCAN DFPT electron–phonon coupling with its ground state, Boltzmann resistivity and Eliashberg equations (2 atoms, 1,728 k-points, 64-point q-mesh, 32,768-point fine k- and q-mesh): 18 min on 16 vCPUs (AMD EPYC).", "Together these used 4.8 vCPU-hours."]}}